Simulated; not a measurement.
{"formula": "PdPtCu2", "space_group": "R3m", "property": "electric field gradients and quadrupole couplings", "method": {"name": "r²SCAN", "program": "our DFT code", "known_error": "In our tests on 74 crystals, 83 quadrupole couplings of various elements lay typically 10% from the measured ones, and within 25% four times in five, though small ones can be far off."}, "notes": ["The gradients are for atoms at rest. Vzz is the tensor's principal value of largest size. A coupling is the size of eQVzz/h, for the isotope's tabulated quadrupole moment Q (Stone, IAEA, INDC(NDS)-0833, 2021). A site's number counts its element's sites in the structure's order. The gradients are calculated with harder PAW data than usual, which can change the gradients at elements other than Pt by about a tenth.", "Spin–orbit coupling is left out, which can move the gradients at and beside Pt. In our tests it moved some heavy elements' by next to nothing, and Bi's in Bi₂Se₃ by over half.", "The gradient at Pd and Pt is what is left of large parts that cancel. In our repeats of gradients over 0.3 × 10²¹ V/m² that passed our other checks, our DFT code's and VASP's sizes differed by over a quarter at 3 of 36 sites of Pd and 12 of 55 of Pt.", "At Pd, Cu1 and Cu2, a coarser mesh of k-points may change the gradient by up to a quarter, or by 0.04 × 10²¹ V/m² where it is small."], "caution": "Some of these results are doubtful; see the notes after them.", "values": {"sites": {"Pd": {"Vzz_1e21_V_per_m2": 0.84, "asymmetry": 0.0, "isotope": "105Pd", "quadrupole_coupling_size_MHz": 13.4, "highest_NQR_line_MHz": 4.01}, "Cu1": {"Vzz_1e21_V_per_m2": -2.27, "asymmetry": 0.0, "isotope": "63Cu", "quadrupole_coupling_size_MHz": 12.1, "highest_NQR_line_MHz": 6.04}, "Cu2": {"Vzz_1e21_V_per_m2": -2.31, "asymmetry": 0.0, "isotope": "63Cu", "quadrupole_coupling_size_MHz": 12.3, "highest_NQR_line_MHz": 6.13}}}, "structure": {"cell": {"a": 2.707, "c": 25.546}, "sites": [["Pd", "3a", 0, 0, 0], ["Pt", "3a", 0, 0, 0.167], ["Cu", "3a", 0, 0, 0.416], ["Cu", "3a", 0, 0, 0.5844]], "relaxed_in": "r²SCAN", "starting_structure": "a calculated one from the Alexandria database"}, "ground_state": {"method": "r²SCAN", "program": "our DFT code", "energy_above_hull_meV_per_atom": 31, "magnetic_order": "none"}, "notes_on_the_results": {"notes": ["At Pt, a coarser mesh of k-points changes the gradient by 7%.", "By Löwdin's projections, Pt's d orbitals hold 9.07 electrons, and dxy + dx²−y² − (dxz + dyz)/2 − dz² is −0.27, with z along the axis of Vzz. These counts move charge from anions to cations, so they compare only between sites with like neighbours, and to about 0.03 electron. A positive imbalance makes Vzz more positive, but uneven p orbitals, which aren't counted, often outweigh it.", "The remaining notes are on the crystal's structure and ground state.", "Another structure of this formula, one from Alexandria in space group Cmmm, lies 20 meV per atom below the crystal."]}, "run_times": {"this_property": ["Our DFT code, r²SCAN single point with electric field gradients (4 atoms, 21,296 k-points, 800 eV cutoff): 3.2 min on 16 vCPUs (Intel Xeon).", "Our DFT code, r²SCAN single point with electric field gradients (4 atoms, 8,192 k-points, 800 eV cutoff): 2.7 min on 4 vCPUs (Intel Xeon).", "Our DFT code, r²SCAN single point (4 atoms, 4,563 k-points): 1.9 min on 4 vCPUs (Intel Xeon).", "Together these used 70 vCPU-minutes."]}}